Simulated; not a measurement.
{"formula": "PtSeS", "space_group": "C2/m", "property": "Bader charges", "method": {"name": "r²SCAN+rVV10, with Bader's analysis of the density", "program": "our DFT code", "known_error": "In our tests on over 100 crystals, our DFT code's and VASP's mean charges of an element differed by 0.01 e in the median, and by about 0.3 e at most, in perchlorates, where our DFT code's match a calculation with all the electrons."}, "notes": ["Sites are numbered by element in the order of the structure's list, and are given only where an element's atoms differ by 0.05 e or more.", "A Bader charge is not an oxidation state: in a salt it's usually smaller, and in an alloy it also counts how the atoms share the space.", "Our own script averages the atoms' charges, and gives any maximum of the density on a bond between two like atoms of a non-metal or metalloid to those atoms.", "The values leave out spin–orbit coupling."], "caution": "The crystal's structure or ground state is in some doubt; see the notes after the results.", "values": {"mean_charges_e": {"Pt": 0.36, "Se": -0.06, "S": -0.3}, "charges_of_unlike_sites_e": {"Pt1": 0.42, "Pt2": 0.3}, "mean_basin_volumes_Å3": {"Pt": 16.7, "Se": 24.6, "S": 22.8}}, "structure": {"cell": {"a": 11.55, "b": 3.601, "c": 6.246, "beta": 99.29}, "sites": [["Pt", "2a", 0, 0, 0], ["Pt", "2d", 0, 0.5, 0.5], ["Se", "4i", 0.1222, 0, 0.3709], ["S", "4i", 0.3965, 0, 0.1375]], "relaxed_in": "r²SCAN+rVV10", "starting_structure": "a calculated one from the Alexandria database"}, "ground_state": {"method": "r²SCAN+rVV10", "program": "our DFT code", "energy_above_hull_meV_per_atom": 15, "magnetic_order": "none"}, "notes_on_the_results": {"notes": ["The remaining notes are on the crystal's structure and ground state.", "At its size, the gap in r²SCAN+rVV10 is typically 20 to 40% too narrow, by our tests, and can be under half the real one."]}, "run_times": {"this_property": ["Our DFT code, r²SCAN+rVV10 single point with Bader charges (6 atoms, 300 k-points): 18 s on 4 vCPUs (AMD EPYC)."]}}